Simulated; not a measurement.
{"formula": "Cu2ZrTeSe2", "space_group": "C2/m", "property": "effective masses", "method": {"name": "r²SCAN without spin–orbit coupling or phonons, as the bare bands' conductivity masses, averaged over each edge's carriers at 300 K", "program": "The DFT code and BoltzTraP2 26.3.1"}, "notes": ["A carrier's mass is the harmonic mean over directions.", "The distance to the next band is the least at one k-point, among the states within 0.1 eV of the edge.", "Spin–orbit coupling on its heavy atoms can change the masses markedly.", "Coordinates of k are in the reciprocal axes of the conventional cell.", "The remaining notes are on the crystal's structure and ground state.", "r²SCAN puts Cu's and Ag's filled d levels too high, so such a compound's gap is typically 0.6 to 1.1 eV too narrow, and can close."], "caution": "Some of these results are doubtful; see the notes after them.", "structure": {"cell": {"a": 19.488, "b": 3.943, "c": 6.998, "beta": 96.8}, "sites": [["Cu", "4i", 0.0449, 0, 0.157], ["Cu", "4i", 0.2867, 0, 0.5646], ["Zr", "4i", 0.3506, 0, 0.9504], ["Te", "4i", 0.4189, 0, 0.6216], ["Se", "4i", 0.0852, 0, 0.846], ["Se", "4i", 0.2468, 0, 0.2198]], "relaxed_in": "r²SCAN", "starting_structure": "a calculated one from the Open Quantum Materials Database"}, "values": {"electron_mass_mₑ": 0.83, "electron_masses_by_direction_mₑ": {"along b": 0.4, "at 16° from the normal to the bc plane": 1.1, "at 16° from c": 4.5}, "electron_density_of_states_mass_mₑ": 1.4, "effective_density_of_conduction_states_at_300_K_per_cm3": 4.1e+19, "conduction_bottom_at": "zone-boundary point k = (0, 0, 0.5)", "distance_to_the_next_conduction_band_eV": 0.47, "hole_mass_mₑ": 0.68, "hole_masses_by_direction_mₑ": {"along b": 0.27, "at 10° from [10−1]": 2.6, "at 29° from the normal to the ab plane": 2.9}, "hole_density_of_states_mass_mₑ": 1.1, "effective_density_of_valence_states_at_300_K_per_cm3": 3e+19, "valence_top_at": "zone-boundary point k = (1, 0, 0)", "distance_to_the_next_valence_band_eV": 0.14}, "ground_state": {"method": "r²SCAN", "program": "dft", "energy_above_hull_meV_per_atom": 40, "magnetic_order": "none"}, "notes_on_the_results": {"notes": ["The gap of these bands, 0.24 eV, is well under HSE06's with spin–orbit coupling, 0.66, so a light band's mass is probably too light."], "on_the_method": {"known_error": "These bands' gap is far from HSE06's, which our tests don't cover, and a light band's mass can then be off by a factor of two or more."}}, "run_times": {"this_property": ["r²SCAN single point with band energies, 6 runs (12 atoms, 96 k-points): from 11 s (bands at 63 k-points) to 42 s (bands at 320 k-points) on 16 vCPUs (AMD EPYC), summing to 2.5 min.", "BoltzTraP2, band interpolation and Boltzmann transport (12 atoms, 5 bands, 585 irreducible k-points): 27 s on 4 vCPUs (AMD EPYC).", "Together these used 41 vCPU-minutes."]}}